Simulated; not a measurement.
{"formula": "BaMnSe3", "space_group": "C2/c", "property": "band gap and magnetic moments under pressure", "method": {"name": "r²SCAN+rVV10, from cells of slightly less and more volume with the shape and atoms relaxed, at 0 K", "program": "dft", "known_error": "In our tests of r²SCAN on nine mostly stiff crystals without moments, the gap's dE/d ln V was on average 1.0 eV from the measured one and its dE/dP 7 meV per GPa, though a soft crystal's error per GPa can be many times that, and those tests say nothing of a magnet's slopes."}, "notes": ["The remaining notes are on the crystal's structure and ground state.", "r²SCAN+rVV10 can choose the wrong magnetic order, or give one to a crystal that really has none."], "caution": "The crystal's structure or ground state is in some doubt; see the notes after the results.", "values": {"gap_slope_with_pressure_meV_per_GPa": null, "gap_slope_with_log_volume_eV": null, "least_direct_gap_slope_with_log_volume_eV": null, "log_moment_slope_with_log_volume": null, "hydrostatic_bulk_modulus_GPa": null}, "structure": {"cell": {"a": 6.941, "b": 11.936, "c": 6.115, "beta": 97.02}, "sites": [["Ba", "4e", 0, 0.3297, 0.25], ["Mn", "4a", 0, 0, 0], ["Se", "4e", 0, 0.8345, 0.25], ["Se", "8f", 0.2476, 0.0797, 0.2839]], "relaxed_in": "r²SCAN+rVV10", "starting_structure": "a calculated one from the Alexandria database"}, "ground_state": {"method": "r²SCAN+rVV10", "program": "dft", "energy_above_hull_meV_per_atom": 26, "band_gap_eV": 0.06, "magnetic_order": "antiferromagnetic"}, "notes_on_the_results": {"notes": ["Under pressure the cell has a strain that costs next to nothing, so no slope is given.", "The remaining notes are on the crystal's structure and ground state.", "The crystal's relaxation began in space group C2/m with 10 atoms in the primitive cell, and didn't keep that symmetry.", "Calculated moments can open a gap as narrow as this crystal's in one that is really a metal, as r²SCAN's do in TaSe₂, though a real gap may also be wider."]}, "run_times": {"this_property": ["r²SCAN+rVV10 relaxation in a fixed cell, 7 runs (20 atoms, 80 k-points, spin-polarised): from 48 s to 74 s (both of those: 3 steps) on 16 vCPUs (AMD EPYC), summing to 6.9 min."]}}